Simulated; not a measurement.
{"formula": "Rb2SnSi3O9", "space_group": "P6_3/m", "property": "vacancy", "of": {"defect": "Sn vacancy", "charge": 0}, "method": {"name": "r²SCAN supercell, relaxed in a fixed cell", "program": "dft", "known_error": "In 25 pure metals the vacancy's energy was 0.3 eV from the measured one on average and up to 1.1 eV off, and five vacancies other than O's in compounds with a gap were 0.2 to 1.1 eV too low; no alloy or metallic compound was checked, and of magnetic compounds only two oxides, whose O vacancies were 0.3 and 0.9 eV too high."}, "notes": ["Only the neutral defect was calculated, though in a crystal with a gap a charged one may cost less.", "The values leave out spin–orbit coupling.", "The remaining notes are on the crystal's structure and ground state.", "The gap in r²SCAN is typically 20 to 30% too narrow, by our tests."], "caution": "Some of these results are doubtful; see the notes after them.", "values": {"formation_energy_with_its_atom_put_in_its_element_eV": null, "element_as": null, "change_of_net_moment_muB": null}, "structure": {"cell": {"a": 7.002, "c": 10.079}, "sites": [["Rb", "4f", "1/3", "2/3", 0.0595], ["Sn", "2b", 0, 0, 0], ["Si", "6h", 0.3834, 0.1369, 0.25], ["O", "6h", 0.4959, 0.4073, 0.25], ["O", "12i", 0.0322, 0.7769, 0.6141]], "relaxed_in": "r²SCAN", "starting_structure": "a measured one from the Crystallography Open Database"}, "ground_state": {"method": "r²SCAN", "program": "dft", "energy_above_hull_meV_per_atom": 0, "magnetic_order": "none"}, "notes_on_the_results": {"notes": ["Those differ slightly, which adds to the error of any difference between the runs, and can by itself fail a check.", "Its energy isn't settled. Of the 53 atoms over 5.0 Å away, it moves 2 by more than the 0.5 Å that is allowed. The largest such move is O's 0.69 Å, so the supercell may be too small for it, or the crystal unstable. In a supercell of 90 atoms that repeats every 10.1 Å, the calculation gave 13.42 eV for the vacancy, against grey Sn (space group Fd-3m). A lone vacancy's energy in this crystal may be very different, so nothing here counts as a value. A learned potential (PET-OMat) gave DFT its first guess. Five further starting structures for DFT had a new bond or two between the vacancy's anions, or one anion moved into the empty site. Those gave no clearly lower form."]}, "run_times": {"this_property": ["The learned potential PET-OMat, relaxations of a supercell with a vacancy (89 atoms, 1 defect position): 3.7 min on 16 vCPUs (AMD EPYC).", "r²SCAN relaxation in a fixed cell, 11 runs (2×2×2 k-mesh): from 13 s (89 atoms, 6 steps) to 3.0 min (89 atoms, spin-polarised, 9 steps) on 16 vCPUs (AMD EPYC), summing to 18 min.", "r²SCAN single point, 18 runs (89 atoms): from 11 s (2×2×2 k-mesh) to 67 s (3×3×3 k-mesh) on 16 vCPUs, summing to 13 min.", "r²SCAN single point, 2 runs (30 atoms): 16 s (24 k-points) and 20 s (81 k-points) on 4 vCPUs (AMD EPYC).", "r²SCAN single point, 4 runs (89 atoms, 2×2×2 k-mesh, spin-polarised): 2.1 to 3.5 min each on 16 vCPUs (AMD EPYC), summing to 12 min.", "Together these used 12 vCPU-hours.", "Its runs, timed or not, include those on the perfect crystal, but not any shared ones behind its element's energy."]}}